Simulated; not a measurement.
{"formula": "Ni4Ir3", "space_group": "I4/mmm", "property": "magnetic ground state among collinear orders", "method": {"name": "r²SCAN", "program": "dft", "known_error": "On metals of V to Ni other than oxides and halides in our tests, it told rightly whether a magnet has a net moment or is an antiferromagnet in 82 of 96, made strong magnets' net moments 14% too large on average, and gave moments to 13 of 22 that have no magnetic order. Its competing phases and elements may have used one too. Put on one zero, their energies agreed within 0.13 meV per atom in nine of ten, but about one magnetic run in fifty ended in another state."}, "notes": ["The moments are spins alone, and a site's is that within a sphere whose radius is about 0.4 of its atom's shortest bond.", "A label such as Ni1 counts that element's sites, in the structure's order.", "The values with spin–orbit coupling rest on a further run, with no atom moved and the spins started along c. All the others leave it out.", "The magnetic orders were compared without spin–orbit coupling, which is strong on Ir, and can change which is lowest.", "r²SCAN can give a metal moments that are too large, or that the real one lacks, and can choose the wrong order."], "caution": "Some of these results are doubtful; see the notes after them.", "values": {"magnetic_order": "antiferromagnetic", "kind_of_order_is_decided_in_this_method": false, "net_moment_μB_per_formula_unit": 0.0, "site_moments_μB": {"Ni1": [0.8, -0.8], "Ni2": [0.87, -0.87], "Ir1": [0.71, -0.71], "Ir2": [0.25, -0.25]}, "with_spin_orbit": {"sizes_of_spin_moments_μB": {"Ni": 0.81, "Ir": {"from": 0.23, "to": 0.63}}}, "without_it_on_the_same_k_points": {"sizes_of_spin_moments_μB": {"Ni": 0.83, "Ir": {"from": 0.23, "to": 0.68}}}, "list_of_orders": [{"order": "the ground state's order (spins opposed in none of the Ni1–Ni2 pairs at 2.49 Å, none of the Ni1–Ni1 pairs at 2.65 Å, none of the Ni2–Ni2 pairs at 2.65 Å, none at 3.53 Å and all of the Ni1–Ni1 pairs at 5.79 Å)", "energy_meV_per_magnetic_atom": -3.4}, {"order": "parallel spins", "energy_meV_per_magnetic_atom": 0}, {"order": "spins opposed in none of the Ni1–Ni2 pairs at 2.49 Å, none of the Ni1–Ni1 pairs at 2.65 Å, none of the Ni2–Ni2 pairs at 2.65 Å, all at 3.53 Å and all of the Ni1–Ni1 pairs at 5.79 Å (no moment on Ir)", "energy_meV_per_magnetic_atom": 8.8}, {"order": "spins opposed in all of the Ni1–Ni2 pairs at 2.49 Å, none of the Ni1–Ni1 pairs at 2.65 Å, none of the Ni2–Ni2 pairs at 2.65 Å, none at 3.53 Å and all of the Ni1–Ni1 pairs at 5.79 Å (0.5 μB on Ni and 0.4 μB on Ir)", "energy_meV_per_magnetic_atom": 28}]}, "structure": {"cell": {"a": 2.654, "c": 24.546}, "sites": [["Ni", "4e", 0, 0, 0.1386], ["Ni", "4e", 0, 0, 0.4281], ["Ir", "2a", 0, 0, 0], ["Ir", "4e", 0, 0, 0.2887]], "relaxed_in": "r²SCAN", "starting_structure": "a calculated one from the Alexandria database"}, "ground_state": {"method": "r²SCAN", "program": "dft", "energy_above_hull_meV_per_atom": 76}, "notes_on_the_results": {"notes": ["By their coarse meshes of k-points, the list's energies can be several meV off.", "The magnetic order is undecided, since the lowest states are too close to rank with confidence. One of them has a net moment of 4.0 μB per formula unit, and the values are for another. Spins are parallel out to 5.50 Å, and opposed in all of the Ni1–Ni1 pairs at 5.78 Å and in none of the Ni1–Ni2 pairs at 5.86 Å. That leaves out the Ir atoms with smaller moments.", "This is the lowest state found from 25 collinear starts. The list's distances and energies, per magnetic atom, are from rougher runs with fewer k-points, on the structure relaxed from parallel spins. With the two compared states relaxed and with the full k-points, this state lies 3.7 meV per magnetic atom below parallel spins. The list leaves out further states, from +33 up. The atoms that count as magnetic here are all of the Ni and 1/3 of the Ir."]}}